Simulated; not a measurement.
{"material": "amorphous As₁₉Ge₉S₇₂", "nominal_atomic_percent": {"As": 19.0, "Ge": 9.0, "S": 72.0}, "how_its_cells_were_made": "A learned potential (a NEP) cooled 6 melts of about 100 atoms (starting temperature 1200 K) at 0.7 K/ps, under 0.3 GPa, and another, PET-MAD, annealed them. VASP, in r²SCAN+rVV10 without spin, then relaxed each glass's atoms and volume at 0 K. The melts were cooled under a load, which was chosen to bring six trial glasses near their measured densities. So fast a quench leaves more disorder than a real glass has, and the composition may really crystallise or unmix.", "cell": "Number 5 of 6. One cell's values scatter about the glass's.", "atoms_in_the_cell": {"As": 18, "Ge": 9, "S": 70}, "structure": {"method": "A learned potential's quench, last relaxed in r²SCAN+rVV10 by our DFT code.", "cubic_cell_side_angstrom": 13.779, "positions_angstrom": {"As": [[7.25, 11.3, 10.97], [12.66, 9.68, 5.06], [13.39, 13.56, 8.55], [2.92, 5.69, 7.15], [11.67, 3.85, 4.28], [4.42, 8.42, 3.35], [8.88, 1.43, 2.52], [10.64, 12.23, 10.27], [4.55, 12.42, 12.97], [10.17, 10.1, 7.51], [1.71, 6.59, 10.0], [11.95, 12.9, 1.73], [12.21, 2.12, 10.63], [7.74, 7.01, 4.31], [9.89, 2.98, 7.62], [4.55, 2.44, 5.04], [1.05, 2.68, 5.73], [6.72, 6.22, 11.69]], "Ge": [[2.4, 10.41, 4.67], [12.66, 10.06, 0.89], [3.43, 3.25, 0.29], [6.95, 13.73, 5.02], [12.79, 7.5, 7.57], [9.21, 4.38, 10.26], [1.12, 2.23, 2.73], [4.76, 9.05, 12.62], [4.51, 3.32, 11.33]], "S": [[0.37, 11.12, 4.03], [8.81, 13.48, 1.04], [4.71, 1.74, 9.79], [2.79, 1.47, 1.48], [6.61, 1.81, 2.58], [13.68, 1.96, 8.83], [2.85, 7.64, 8.37], [5.86, 13.72, 3.05], [2.69, 8.21, 4.84], [1.53, 4.05, 3.93], [11.1, 13.68, 8.58], [9.56, 6.63, 0.77], [13.29, 5.58, 6.49], [2.45, 3.7, 12.11], [13.5, 0.72, 11.91], [5.16, 5.17, 7.13], [3.04, 0.18, 12.2], [9.09, 0.25, 4.45], [8.16, 2.8, 9.09], [13.63, 12.81, 10.73], [13.02, 2.33, 1.49], [5.15, 4.66, 5.15], [11.44, 5.01, 12.26], [6.77, 6.17, 2.4], [0.9, 0.8, 4.41], [8.48, 6.48, 10.26], [2.0, 4.6, 8.95], [3.7, 10.75, 11.67], [6.04, 8.32, 4.96], [0.31, 8.66, 1.96], [6.2, 9.65, 0.49], [8.8, 10.97, 12.65], [4.22, 10.71, 7.5], [8.5, 12.43, 9.48], [13.67, 12.01, 0.5], [13.62, 6.92, 0.92], [9.36, 4.0, 4.46], [11.05, 4.41, 9.01], [8.32, 5.16, 1.51], [10.59, 0.03, 0.08], [6.2, 1.58, 6.34], [4.01, 10.68, 3.15], [0.22, 9.21, 6.84], [11.36, 10.24, 9.42], [8.04, 9.23, 13.43], [13.59, 7.63, 12.79], [5.74, 12.02, 7.71], [10.42, 7.46, 2.44], [9.21, 4.75, 6.34], [3.13, 7.76, 13.43], [2.65, 11.65, 6.53], [5.79, 8.13, 10.89], [12.33, 5.98, 4.68], [10.64, 7.92, 7.09], [4.46, 6.23, 0.21], [11.94, 8.89, 12.88], [7.07, 11.79, 6.14], [3.05, 2.44, 6.75], [10.93, 10.88, 2.0], [11.97, 4.01, 2.02], [8.97, 8.66, 3.31], [13.25, 7.16, 9.7], [5.48, 2.83, 13.3], [6.29, 13.19, 11.74], [3.17, 0.39, 10.19], [5.56, 4.91, 10.23], [9.79, 3.79, 12.37], [13.1, 3.79, 11.89], [11.38, 11.31, 5.99], [3.47, 5.1, 1.6]]}}, "density": {"method": "The volume that VASP's r²SCAN+rVV10 gave after the learned potential's quench.", "known_error": "It was about 4% under the measured density in 32 chalcogenide glasses and films.", "g_per_cm3": 2.7}, "thermal_conductivity": {"method": "Calculated by the harmonic theory of Allen and Feldman, in r²SCAN+rVV10 without spin, by our plane-wave PAW DFT code. That relaxed the cell's atoms again at its volume, to 0.003 eV/Å, and found its force constants by perturbation theory, at 300 eV and Γ. They were interpolated to 4×4×4 wavevectors, with the long-ranged forces of the Born charges. A mode's diffusivity sums its couplings to the others by the heat flux, and we gave that sum's delta function a Gaussian's standard deviation of 0.61 meV, which is four spacings of the lower half of the modes. The modes have Bose–Einstein statistics, and the structure is frozen at every temperature. Anharmonicity, the long free paths of sound waves, any electrons' heat and a film's interfaces are left out.", "known_error": "It usually reads low, and it failed its check on changes. For about 35 chalcogenide glasses and films at room temperature, it gave a median of about 0.75 of the measured value, and 0.6 to 1.15 for eight in ten. Most bulk selenides read about 0.7, as did Ge₂Sb₂Te₅, the best-measured film, while one laboratory's films and two Te-rich glasses mostly read high. It followed the changes among bulk Ge–Ga–Se glasses, but among like tellurides it did worse than assuming none. Other temperatures are unchecked, and many such glasses soften or crystallise below 600 K.", "cautions": ["Some of these results are doubtful; see the notes after them."], "at_300_k_w_per_m_k": 0.165, "along_x_y_and_z_at_300_k_w_per_m_k": [0.176, 0.18, 0.14], "by_temperature_w_per_m_k": {"100 K": 0.14, "150 K": 0.153, "200 K": 0.159, "250 K": 0.163, "300 K": 0.165, "400 K": 0.168, "500 K": 0.169, "600 K": 0.169}, "notes_on_the_results": {"cautions": ["In this cell, some interpolated modes away from Γ are imaginary, and are left out."]}}, "dielectric_response": {"method": "Perturbation theory in r²SCAN+rVV10 by our DFT code, on one shifted k-point, with the ions' part from the harmonic modes at Γ. One soft mode can dominate that part in a cell.", "known_error": "These weren't checked against measurements, and defect levels in a quenched cell's gap can inflate them. In 99 chalcogenide cells the electronic constant was a median 6% above that of a method in VASP, and the static one 9%.", "electronic_dielectric_constant": 5.02, "static_dielectric_constant": 6.43, "mean_born_charges_e": {"As": 1.71, "Ge": 2.48, "S": -0.76}}, "run_times": ["r²SCAN+rVV10 relaxation, perturbation theory with a field and Allen–Feldman sums in our DFT code (97 atoms): 494 s on 16 vCPUs (AMD EPYC)."]}